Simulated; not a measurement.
{"formula": "CaZn6Ga2", "space_group": "P4/mmm", "property": "relaxed structure and formation energy", "method": {"name": "r²SCAN", "program": "dft", "known_error": "On alloys and other crystals with few anions or none in our tests, it missed measured formation enthalpies by 0.05 eV per atom and volumes by 1.5% on average. Its competing phases and elements may have used any of our builds. Put on one zero, their energies agreed within 0.13 meV per atom in nine of ten, but about one magnetic run in fifty ended in another state."}, "notes": ["A learned potential took the relaxation's first steps, and DFT finished it. No distortion of lower symmetry was looked for, except any that an order of spins or orbitals brings, so the crystal may be unstable against one.", "The hull is built from a list of measured and predicted phases of these elements, in the same method. Most of those were relaxed by a learned potential and then loosely by DFT, which in a few left the potential's cell as it was.", "The states at the Fermi level are averaged over about 0.1 eV.", "A label such as Zn1 counts that element's sites, in the structure's order.", "The formation energy is relative to fcc Ca, hcp Zn and α-Ga.", "Our list of phases has no other structure of this formula, so none was compared."], "values": {"formation_energy_eV_per_atom": -0.2, "energy_above_hull_meV_per_atom": 67, "cohesive_energy_eV_per_atom": 2.04, "band_gap_eV": 0.0, "states_at_fermi_level_per_eV_per_atom": 0.24, "unenhanced_sommerfeld_coefficient_mJ_per_K2_per_mol_of_atoms": 0.58, "density_g_per_cm3": 6.32, "volume_Å3_per_atom": 16.69, "magnetic_order": "none", "dimensions_of_bonding": 3, "is_polar": false, "nearest_neighbours_Å": {"Ga–Ga": 2.49, "Zn–Ga": 2.52, "Zn–Zn": 2.69, "Ca–Ga": 3.18}, "neighbours": {"Ca": "8 Ga at 3.18 Å and 8 Zn at 3.38 Å", "Zn1": "12 Zn (8 at 2.69 and 4 at 2.92 Å) [cuboctahedron]", "Zn2": "12 Zn (8 at 2.69 and 4 at 2.92 Å)", "Zn3": "2 Ga at 2.52 Å, 8 Zn (4 at 2.69 and 4 at 2.92 Å) and 2 Ca at 3.38 Å", "Ga": "1 Ga at 2.49 Å, 4 Zn at 2.52 Å and 4 Ca at 3.18 Å [1 more Zn at 3.16 Å]"}, "lowest_mixture_of_other_formulas": [{"formula": "Ca4Zn51", "space_group": "R-3", "share_of_atoms": 0.65, "formation_energy_eV_per_atom": -0.196, "structure_is_from": "the Materials Project"}, {"formula": "CaZnGa3", "space_group": "I-4m2", "share_of_atoms": 0.319, "formation_energy_eV_per_atom": -0.438, "structure_is_from": "Alexandria"}, {"formula": "Ga", "share_of_atoms": 0.031}], "energy_above_that_mixture_meV_per_atom": 67}, "structure": {"cell": {"a": 4.132, "c": 8.797}, "sites": [["Ca", "1a", 0, 0, 0], ["Zn", "1b", 0, 0, 0.5], ["Zn", "1d", 0.5, 0.5, 0.5], ["Zn", "4i", 0, 0.5, 0.3047], ["Ga", "2h", 0.5, 0.5, 0.1413]], "relaxed_in": "r²SCAN", "before_relaxation": {"source": "a calculated one from the Alexandria database", "space_group": "P4/mmm", "cell": {"a": 4.119, "c": 9.237}, "sites": [["Ca", "1a", 0, 0, 0], ["Zn", "1b", 0, 0, 0.5], ["Zn", "1d", 0.5, 0.5, 0.5], ["Zn", "4i", 0, 0.5, 0.3049], ["Ga", "2h", 0.5, 0.5, 0.1364]]}}, "notes_on_the_results": {"notes": ["No lower state came from starting with parallel spins."]}, "run_times": {"relaxation_and_ground_state": ["The learned potential PET-MAD, first guess at the structure, which DFT may not use (9 atoms): 11 s on 4 vCPUs (AMD EPYC).", "r²SCAN single point, 5 runs (9 atoms): from 10 s (216 k-points, light settings) to 17 s (576 k-points) on 4 vCPUs (AMD EPYC), summing to 65 s.", "r²SCAN relaxation (9 atoms, 294 k-points, 5 steps): 19 s on 4 vCPUs (AMD EPYC).", "r²SCAN relaxation (9 atoms, 576 k-points, 6 steps): 12 s on 16 vCPUs (AMD EPYC).", "r²SCAN single point with band energies (9 atoms, 294 k-points, bands at 148 k-points): 7 s on 16 vCPUs (AMD EPYC).", "Together these used 11 vCPU-minutes."]}}